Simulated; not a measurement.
{"series": "On the fivefold site of the (01-12) face of a trifluoride of corner-sharing octahedra, a metal atom takes 3 I in exchange for the surface's halide", "what_changes": "the compound", "about": "These values are gathered from the members' own records, and the series may have further members that aren't given here. A pair of members is compared in the methods that have both. The methods disagree on it if two put it in opposite orders, each by more than any stated margin, and it's otherwise too close to tell if one is within that margin. Signs are counted likewise. A percentage is null where the mean size is within the margin. Agreement between methods doesn't show that they're right.", "quantities": [{"quantity": "the energy of the whole removal from this site, in eV", "methods_and_checks": ["A model of a step in thermal atomic layer etching. Materials and reagents are varied systematically, so this pair needn't be a known or workable etch. Each value is the energy of its equation's right side less the left, so a large positive one is a very unfavourable step. What isn't in square brackets is a gas. Each gas is the one written molecule, though some would condense or form dimers, as those of Al and Ga do strongly. Plane-wave PAW DFT, with no zero-point terms. Learned potentials proposed the structures, r²SCAN+rVV10 converged them, and any other method is a single point on those. RPBE has no dispersion term, so can put a state that dispersion binds, as it does a large adsorbed molecule, far too high. This sort missed our check against the temperatures at which chlorosilanes and TiCl₄ begin to etch fluoride powders, which tests only an order. Over 17 cases, the energy of an atom's whole removal from one flat face in r²SCAN+rVV10 put 28 of 38 like pairs (74%) in the measured order, where the mark was 75% and chance gives 50%. Those cases rest on seven slabs, and no other ligand or sort of surface was tested. With two or more ligands on the atom, one search alone can miss a far lower form. "], "members": [{"member": "AlF₃", "note": "[surface] + 3 HI → [vacancy] + AlI₃ + 3 HF. In r²SCAN+rVV10 the vacancy can heal by 0.7 eV. Its own record lists a doubt.", "r²SCAN+rVV10": 6.65, "HSE06-D3(BJ)": 5.79, "rev-vdW-DF2": 5.77, "RPBE": 4.06, "ωB97M-V": 6.43}, {"member": "GaF₃", "note": "[surface] + 3 HI → [vacancy] + GaI₃ + 3 HF. In r²SCAN+rVV10 the vacancy can heal by 1.1 eV.", "r²SCAN+rVV10": 3.03, "HSE06-D3(BJ)": 2.18, "rev-vdW-DF2": 2.03, "RPBE": 0.6, "ωB97M-V": 2.83}], "agreement": {"margin": 0.03, "all methods but RPBE": {"on_each_member's_sign": {"agree": 2, "disagree": 0}, "on_each_pair's_order": {"agree": 1, "disagree": 0}}, "all methods": {"on_each_member's_sign": {"agree": 2, "disagree": 0}, "on_each_pair's_order": {"agree": 1, "disagree": 0}}, "HSE06-D3(BJ) against r²SCAN+rVV10": {"on_each_member's_sign": {"agree": 2, "disagree": 0}, "on_each_pair's_order": {"agree": 1, "disagree": 0}, "mean_difference": -0.855, "mean_absolute_difference_as_percent_of_the_mean_size": 17.7, "mean_absolute_difference_in_changes_between_members_as_percent_of_their_mean_size": 0.3}, "rev-vdW-DF2 against r²SCAN+rVV10": {"on_each_member's_sign": {"agree": 2, "disagree": 0}, "on_each_pair's_order": {"agree": 1, "disagree": 0}, "mean_difference": -0.94, "mean_absolute_difference_as_percent_of_the_mean_size": 19.4, "mean_absolute_difference_in_changes_between_members_as_percent_of_their_mean_size": 3.3}, "ωB97M-V against r²SCAN+rVV10": {"on_each_member's_sign": {"agree": 2, "disagree": 0}, "on_each_pair's_order": {"agree": 1, "disagree": 0}, "mean_difference": -0.21, "mean_absolute_difference_as_percent_of_the_mean_size": 4.3, "mean_absolute_difference_in_changes_between_members_as_percent_of_their_mean_size": 0.6}, "RPBE against r²SCAN+rVV10": {"on_each_member's_sign": {"agree": 2, "disagree": 0}, "on_each_pair's_order": {"agree": 1, "disagree": 0}, "mean_difference": -2.51, "mean_absolute_difference_as_percent_of_the_mean_size": 51.9, "mean_absolute_difference_in_changes_between_members_as_percent_of_their_mean_size": 4.4}}}, {"quantity": "the energy of the whole removal from the bulk crystal, in eV", "methods_and_checks": ["A model of a step in thermal atomic layer etching. Materials and reagents are varied systematically, so this pair needn't be a known or workable etch. Each value is the energy of its equation's right side less the left, so a large positive one is a very unfavourable step. What isn't in square brackets is a gas. Each gas is the one written molecule, though some would condense or form dimers, as those of Al and Ga do strongly. Plane-wave PAW DFT, with no zero-point terms. Learned potentials proposed the structures, r²SCAN+rVV10 converged them, and any other method is a single point on those. RPBE has no dispersion term, so can put a state that dispersion binds, as it does a large adsorbed molecule, far too high. This sort missed our check against the temperatures at which chlorosilanes and TiCl₄ begin to etch fluoride powders, which tests only an order. Over 17 cases, the energy of an atom's whole removal from one flat face in r²SCAN+rVV10 put 28 of 38 like pairs (74%) in the measured order, where the mark was 75% and chance gives 50%. Those cases rest on seven slabs, and no other ligand or sort of surface was tested. With two or more ligands on the atom, one search alone can miss a far lower form. "], "members": [{"member": "AlF₃", "note": "[Al's share of the crystal] + 3 HI → AlI₃ + 3 HF. Its own record lists a doubt.", "r²SCAN+rVV10": 4.39, "HSE06-D3(BJ)": 3.7, "rev-vdW-DF2": 3.84, "RPBE": 2.64, "ωB97M-V": 4.22}, {"member": "GaF₃", "note": "[Ga's share of the crystal] + 3 HI → GaI₃ + 3 HF.", "r²SCAN+rVV10": 1.2, "HSE06-D3(BJ)": 0.48, "rev-vdW-DF2": 0.52, "RPBE": -0.55, "ωB97M-V": 1.03}], "agreement": {"margin": 0.03, "all methods but RPBE": {"on_each_member's_sign": {"agree": 2, "disagree": 0}, "on_each_pair's_order": {"agree": 1, "disagree": 0}}, "all methods": {"on_each_member's_sign": {"agree": 1, "disagree": 1}, "on_each_pair's_order": {"agree": 1, "disagree": 0}}, "HSE06-D3(BJ) against r²SCAN+rVV10": {"on_each_member's_sign": {"agree": 2, "disagree": 0}, "on_each_pair's_order": {"agree": 1, "disagree": 0}, "mean_difference": -0.705, "mean_absolute_difference_as_percent_of_the_mean_size": 25.2, "mean_absolute_difference_in_changes_between_members_as_percent_of_their_mean_size": 0.9}, "rev-vdW-DF2 against r²SCAN+rVV10": {"on_each_member's_sign": {"agree": 2, "disagree": 0}, "on_each_pair's_order": {"agree": 1, "disagree": 0}, "mean_difference": -0.615, "mean_absolute_difference_as_percent_of_the_mean_size": 22.0, "mean_absolute_difference_in_changes_between_members_as_percent_of_their_mean_size": 4.1}, "ωB97M-V against r²SCAN+rVV10": {"on_each_member's_sign": {"agree": 2, "disagree": 0}, "on_each_pair's_order": {"agree": 1, "disagree": 0}, "mean_difference": -0.17, "mean_absolute_difference_as_percent_of_the_mean_size": 6.1, "mean_absolute_difference_in_changes_between_members_as_percent_of_their_mean_size": 0.0}, "RPBE against r²SCAN+rVV10": {"on_each_member's_sign": {"agree": 1, "disagree": 1}, "on_each_pair's_order": {"agree": 1, "disagree": 0}, "mean_difference": -1.75, "mean_absolute_difference_as_percent_of_the_mean_size": 62.6, "mean_absolute_difference_in_changes_between_members_as_percent_of_their_mean_size": 0.0}}}, {"quantity": "the energy of the whole removal from this site by that reagent, in eV", "methods_and_checks": ["A model of a step in thermal atomic layer etching. Materials and reagents are varied systematically, so this pair needn't be a known or workable etch. Each value is the energy of its equation's right side less the left, so a large positive one is a very unfavourable step. What isn't in square brackets is a gas. Each gas is the one written molecule, though some would condense or form dimers, as those of Al and Ga do strongly. Plane-wave PAW DFT, with no zero-point terms. Learned potentials proposed the structures, r²SCAN+rVV10 converged them, and any other method is a single point on those. RPBE has no dispersion term, so can put a state that dispersion binds, as it does a large adsorbed molecule, far too high. This sort missed our check against the temperatures at which chlorosilanes and TiCl₄ begin to etch fluoride powders, which tests only an order. Over 17 cases, the energy of an atom's whole removal from one flat face in r²SCAN+rVV10 put 28 of 38 like pairs (74%) in the measured order, where the mark was 75% and chance gives 50%. Those cases rest on seven slabs, and no other ligand or sort of surface was tested. With two or more ligands on the atom, one search alone can miss a far lower form. "], "members": [{"member": "AlF₃", "note": "[surface] + 3 SiI₄ → [vacancy] + AlI₃ + 3 SiFI₃. In r²SCAN+rVV10 the vacancy can heal by 0.7 eV. Its own record lists a doubt.", "r²SCAN+rVV10": 4.94, "HSE06-D3(BJ)": 4.67, "rev-vdW-DF2": 4.27, "RPBE": 2.61, "ωB97M-V": 4.71}, {"member": "GaF₃", "note": "[surface] + 3 SiI₄ → [vacancy] + GaI₃ + 3 SiFI₃. In r²SCAN+rVV10 the vacancy can heal by 1.1 eV.", "r²SCAN+rVV10": 1.32, "HSE06-D3(BJ)": 1.06, "rev-vdW-DF2": 0.53, "RPBE": -0.85, "ωB97M-V": 1.1}], "agreement": {"margin": 0.03, "all methods but RPBE": {"on_each_member's_sign": {"agree": 2, "disagree": 0}, "on_each_pair's_order": {"agree": 1, "disagree": 0}}, "all methods": {"on_each_member's_sign": {"agree": 1, "disagree": 1}, "on_each_pair's_order": {"agree": 1, "disagree": 0}}, "HSE06-D3(BJ) against r²SCAN+rVV10": {"on_each_member's_sign": {"agree": 2, "disagree": 0}, "on_each_pair's_order": {"agree": 1, "disagree": 0}, "mean_difference": -0.265, "mean_absolute_difference_as_percent_of_the_mean_size": 8.5, "mean_absolute_difference_in_changes_between_members_as_percent_of_their_mean_size": 0.3}, "rev-vdW-DF2 against r²SCAN+rVV10": {"on_each_member's_sign": {"agree": 2, "disagree": 0}, "on_each_pair's_order": {"agree": 1, "disagree": 0}, "mean_difference": -0.73, "mean_absolute_difference_as_percent_of_the_mean_size": 23.3, "mean_absolute_difference_in_changes_between_members_as_percent_of_their_mean_size": 3.3}, "ωB97M-V against r²SCAN+rVV10": {"on_each_member's_sign": {"agree": 2, "disagree": 0}, "on_each_pair's_order": {"agree": 1, "disagree": 0}, "mean_difference": -0.225, "mean_absolute_difference_as_percent_of_the_mean_size": 7.2, "mean_absolute_difference_in_changes_between_members_as_percent_of_their_mean_size": 0.3}, "RPBE against r²SCAN+rVV10": {"on_each_member's_sign": {"agree": 1, "disagree": 1}, "on_each_pair's_order": {"agree": 1, "disagree": 0}, "mean_difference": -2.25, "mean_absolute_difference_as_percent_of_the_mean_size": 71.9, "mean_absolute_difference_in_changes_between_members_as_percent_of_their_mean_size": 4.4}}}]}